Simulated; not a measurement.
{"formula": "KY2Ti2O5S2", "space_group": "P4/mmm", "property": "band gap", "method": {"name": "HSE06, without phonons or spin–orbit coupling", "program": "dft", "known_error": "In our tests on seven magnetic oxides of Ti or V, HSE06's gap was 0.9 to 2.2 eV wider than the measured one."}, "notes": ["The least direct gap is taken within one spin.", "HSE06's band edges were sought on its k-mesh, at points where the ground state's bands lie at or near their edges, and where its own levels pointed to a narrower gap. So a place that symmetry doesn't fix is usually taken from those bands, and is only rough.", "HSE06 can hold up moments and open a false gap in a compound that is really a metal, as many with one d electron or a mixed valence are.", "Coordinates of k are in the reciprocal axes of the conventional cell.", "The remaining notes are on the crystal's structure and ground state.", "Without a U, r²SCAN can turn an insulating oxide or halide with moments into a metal.", "r²SCAN can give a metal moments that are too large, or that the real one lacks, and can choose the wrong order."], "caution": "Some of these results are doubtful; see the notes after them.", "values": {"band_gap_eV": 0.4, "gap_type": "indirect", "valence_top_at": "near k = (0.17, 0.17, 0.33)", "conduction_bottom_at": "Z", "least_direct_gap_eV": 0.73, "least_direct_gap_at": "Z", "sizes_of_the_largest_moments_within_atomic_spheres_μB": {"Ti": 0.35}}, "structure": {"cell": {"a": 3.704, "c": 14.878}, "sites": [["K", "1a", 0, 0, 0], ["Y", "2g", 0, 0, 0.242], ["Ti", "2h", 0.5, 0.5, 0.3787], ["O", "1d", 0.5, 0.5, 0.5], ["O", "4i", 0, 0.5, 0.3329], ["S", "2h", 0.5, 0.5, 0.1497]], "relaxed_in": "r²SCAN", "starting_structure": "a measured one from the Crystallography Open Database"}, "ground_state": {"method": "r²SCAN", "program": "dft", "energy_above_hull_meV_per_atom": 47, "band_gap_eV": 0.0, "magnetic_order": "ferromagnetic", "kind_of_order_is_decided_in_this_method": false}, "notes_on_the_results": {"notes": ["Both edges belong to the majority spin.", "HSE06's state is the lower of two that were found with the d or f orbitals filled differently, by 3 meV per atom.", "The remaining notes are on the crystal's structure and ground state.", "The magnetic order is undecided, since the lowest states are too close to rank with confidence.", "The Ti ions lie on a symmetry axis and, by a rough count from the net moment, may have their d level partly filled, and no run started from a Jahn–Teller distortion that alternates from ion to ion. So r²SCAN could have missed a gap that needs such a distortion, or an order of the orbitals or charges.", "The ground state's Fermi level lies about 0.5 eV above a gap of about 2.2 eV, with 1 electron between them for every 12 atoms."]}, "run_times": {"this_property": ["HSE06 single point with band energies, 3 runs (12 atoms, 98 k-points, spin-polarised): from 6.2 min (bands at 6 k-points) to 15 min (bands at 8 k-points) on 16 vCPUs (AMD EPYC), summing to 32 min.", "PBEsol+U single point, 2 runs (12 atoms, 16 k-points, spin-polarised): 8 to 10 s each on 4 vCPUs (AMD EPYC).", "PBEsol+U search for the lowest filling of the orbitals (12 atoms, 16 k-points, spin-polarised, light settings): 2.4 min on 4 vCPUs (AMD EPYC).", "Together these used 8.7 vCPU-hours."]}}